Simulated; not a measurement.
{"formula": "Li2MnHf2Se6", "space_group": "C2/m", "property": "altermagnetism and spin splitting", "method": {"name": "r²SCAN", "program": "dft", "known_error": "Its classing of a given order agreed with a second analysis for all 137 antiferromagnets in our tests, so it is as sure as the calculated order and structure."}, "notes": ["These values belong to the calculated collinear order, which may well not be the real one, and another order would have others.", "The values leave out spin–orbit coupling.", "The remaining notes are on the crystal's structure and ground state.", "r²SCAN can choose the wrong magnetic order, or give one to a crystal that really has none."], "caution": "The crystal's structure or ground state is in some doubt; see the notes after the results.", "values": {"is_altermagnet": false, "largest_spin_moment_within_a_sphere_μB": 4.4}, "structure": {"cell": {"a": 6.575, "b": 11.53, "c": 6.821, "beta": 108.74}, "sites": [["Li", "4g", 0, 0.1675, 0], ["Mn", "2c", 0, 0, 0.5], ["Hf", "4h", 0, 0.3339, 0.5], ["Se", "4i", 0.2569, 0, 0.2631], ["Se", "8j", 0.2488, 0.1713, 0.7392]], "relaxed_in": "r²SCAN", "starting_structure": "a calculated one from the Alexandria database"}, "ground_state": {"method": "r²SCAN", "program": "dft", "energy_above_hull_meV_per_atom": 15, "magnetic_order": "antiferromagnetic"}, "notes_on_the_results": {"notes": ["In the calculated order, spins are opposed in all of the Mn–Mn pairs at 6.58 Å and in half at 6.64 Å. The real crystal's pattern can be another.", "It isn't an altermagnet, since a translation takes one spin's atoms to the other's, which makes the two spins' bands the same at every k-point. None of the orders that were searched is one.", "The remaining notes are on the crystal's structure and ground state.", "Without a U, the gap in r²SCAN of a compound with moments on an open d shell can be several times too narrow."]}}